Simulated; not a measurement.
{"formula": "YbReN3", "space_group": "C2/c", "property": "effective masses", "method": {"name": "r²SCAN without spin–orbit coupling or phonons, as the bare bands' conductivity masses, averaged over each edge's carriers at 300 K", "program": "The DFT code and BoltzTraP2 26.3.1"}, "notes": ["A carrier's mass is the harmonic mean over directions.", "The distance to the next band is the least at one k-point, among the states within 0.1 eV of the edge.", "A density-of-states mass gives the effective density of states at 300 K, and can lie under the conductivity mass where a band isn't parabolic.", "Spin–orbit coupling on its heavy atoms can change the masses markedly.", "r²SCAN puts ytterbium's filled 4f states too high, so the holes here may be theirs where a real crystal's aren't.", "Coordinates of k are in the reciprocal axes of the conventional cell.", "The remaining notes are on the crystal's structure and ground state.", "r²SCAN binds trivalent Yb too weakly, by about 0.6 eV for each Yb atom beyond its usual error, and divalent YbCl₂ by 0.4, in our tests against measurement.", "r²SCAN puts ytterbium's filled 4f states too high, so the real gap may be much wider than r²SCAN's.", "With spin–orbit coupling a gap in r²SCAN is usually too narrow, so it needn't be nearer the real one than the gap without."], "caution": "Some of these results are doubtful; see the notes after them.", "values": {"electron_mass_mₑ": 1.6, "electron_masses_by_direction_mₑ": {"at 6° from [10−1]": 1.0, "along b": 2.0, "at 26° from [101]": 2.4}, "electron_density_of_states_mass_mₑ": 3.1, "effective_density_of_conduction_states_at_300_K_per_cm3": 1.4e+20, "conduction_bottom_at": "near k = (0.16, 0, −0.39)", "distance_to_the_next_conduction_band_eV": 0.0, "hole_mass_mₑ": 14, "hole_masses_by_direction_mₑ": {"at 20° from the normal to the ab plane": 9.4, "at 20° from a": 15, "along b": 20}, "hole_density_of_states_mass_mₑ": 7.7, "effective_density_of_valence_states_at_300_K_per_cm3": 5.3e+20, "valence_top_at": "Γ", "distance_to_the_next_valence_band_eV": 0.0}, "structure": {"cell": {"a": 10.845, "b": 9.504, "c": 6.186, "beta": 111.44}, "sites": [["Yb", "4e", 0, 0.0875, 0.25], ["Yb", "4e", 0, 0.7006, 0.25], ["Re", "8f", 0.2089, 0.4095, 0.2322], ["N", "8f", 0.1148, 0.1112, 0.6574], ["N", "8f", 0.1308, 0.2455, 0.1597], ["N", "8f", 0.1468, 0.5006, 0.9448]], "relaxed_in": "r²SCAN", "starting_structure": "a guess, made by putting other elements into another crystal's structure, and relaxing or resizing it with learned potentials"}, "ground_state": {"method": "r²SCAN", "program": "dft", "energy_above_hull_meV_per_atom": 0, "magnetic_order": "none"}, "notes_on_the_results": {"notes": ["HSE06 puts the conduction bottom near k = (0, 0.71, 0), so the electrons' masses may differ from these.", "The gap of these bands, 0.11 eV, is well under HSE06's, 0.78, so their edges may be other states than the real ones, or have other shapes.", "The remaining notes are on the crystal's structure and ground state.", "Learned potentials relaxed some other structures of this formula and put them higher, and DFT didn't calculate them, so one may still be lower.", "Spin–orbit coupling takes the ground state's density of states at the Fermi level from 0.00 to 1.02 per eV per atom."], "on_the_method": {"known_error": "We have no test on bands as narrow as its holes', whose masses depend strongly on the functional, and whose real carriers often hop as small polarons."}}, "run_times": {"this_property": ["r²SCAN single point with band energies, 6 runs (20 atoms, 75 k-points): from 10 s (bands at 19 k-points) to 77 s (bands at 320 k-points) on 16 vCPUs (Intel Xeon), summing to 4.1 min.", "r²SCAN single point with band energies (20 atoms, 75 k-points, bands at 1 k-point): 31 s on 4 vCPUs (Intel Xeon).", "BoltzTraP2, band interpolation and Boltzmann transport (20 atoms, 32 bands, 570 irreducible k-points): 38 s on 4 vCPUs (AMD EPYC).", "Together these used 71 vCPU-minutes."]}}